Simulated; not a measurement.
{"formula": "Ta3B2", "space_group": "P4/mbm", "property": "lattice thermal conductivity", "of": {"temperature_K": 300}, "method": {"name": "the phonons' Boltzmann equation with three-phonon, four-phonon and isotope scattering but none by electrons, and wave-like tunnelling between branches, on forces from r²SCAN", "program": "The DFT code, phono3py 4.13 and FourPhonon 1.3, with our own scripts for the force constants", "known_error": "In our test on six metals, against the lattice's part in published calculations that have the electrons' scattering, three came within 15% and three were about 2 to 4 times too high, and four carbides and nitrides that we checked for their high values were 4 to 9 times too high."}, "notes": ["The conductivity is a mean over directions, for the perfect lattice as it is at 0 K, whether or not that survives to this temperature.", "The force constants were fitted to the forces in 82 randomly displaced supercells, without the long-range forces of Born charges, which need a gap.", "In r²SCAN the crystal has no gap, or one of under 0.1 eV. Heat that electrons carry, which is most of a good metal's, is left out, and so is their scattering of phonons. In our test, InAs, InSb and black phosphorus, whose calculated gaps are under 0.1 eV, came within 13% of their measured conductivities. Cu, TiC and θ-TaN came within 15% of the lattice's part in published calculations that have that scattering, but W was 4 times as high. Al was about 2 to 3.5 times as high as published even without it.", "The strongest bonds set the cubic forces' share, which says little of a loosely held atom.", "The carriers' medians are weighted by the heat that each mode carries, and that of the free path needn't be the product of the other two. These medians follow whichever modes still carry the heat, so more scattering can raise them.", "Branches are counted from the lowest at each wavevector.", "The phonons' mesh has 1,215 wavevectors, and a listed mode's share of the heat is that of all its equivalent wavevectors together. The modes nearest Γ also stand for the longer waves that the mesh misses, so their shares, and those of the lowest frequencies, depend on the mesh.", "The grains' walls are taken to scatter every phonon.", "The heat capacity and the diffusivity too are the vibrations' alone.", "The supercells' electrons are smeared by 0.2 eV, which weakens any anomaly that comes from the Fermi surface.", "Wavevectors q are in the reciprocal axes of the conventional cell.", "The values leave out spin–orbit coupling."], "caution": "Some of these results are doubtful; see the notes after them.", "values": {"conductivity_W_per_m_K": 170, "conductivity_by_axis_W_per_m_K": {"a": 140, "b": 140, "c": 220}, "isotopically_pure_conductivity_W_per_m_K": 170, "conductivity_in_100_nm_grains_W_per_m_K": 41, "lattice_thermal_diffusivity_mm2_per_s": 65, "isochoric_heat_capacity_MJ_per_m3_K": 2.65, "heat_carriers": {"median_free_path_nm": 340, "median_speed_km_per_s": 2.2, "median_lifetime_ps": 140, "percent_of_heat_capacity_that_carries_half_the_heat": 8.7}, "frequency_below_which_heat_is_carried_cm-1": {"50%": 132, "90%": 181}, "percent_of_heat_by_frequency_cm-1": {"0 to 100": 16, "100 to 120": 19, "120 to 140": 23, "140 to 160": 20, "160 to 180": 10, "180 to 200": 7, "over 200": 3}, "percent_of_heat_by_branch": {"1": 13, "2": 13, "3": 21, "4": 10, "5": 10, "6": 4, "7 to 30": 29}, "modes_that_carry_the_most_heat": [{"branch": 3, "at": "q = (1/3, 1/9, 1/15)", "equivalent_wavevectors": 16, "frequency_cm-1": 112, "speed_km_per_s": 4.6, "lifetime_ps": 150, "percent_of_heat": 1.1}, {"branch": 3, "at": "q = (2/9, 1/9, 1/5)", "equivalent_wavevectors": 16, "frequency_cm-1": 130, "speed_km_per_s": 4.2, "lifetime_ps": 160, "percent_of_heat": 1.0}, {"branch": 3, "at": "q = (2/9, 1/9, 2/15)", "equivalent_wavevectors": 16, "frequency_cm-1": 107, "speed_km_per_s": 4.8, "lifetime_ps": 110, "percent_of_heat": 0.9}, {"branch": 5, "at": "q = (1/3, 1/9, 2/15)", "equivalent_wavevectors": 16, "frequency_cm-1": 126, "speed_km_per_s": 4.0, "lifetime_ps": 160, "percent_of_heat": 0.9}, {"branch": 3, "at": "q = (2/9, 1/9, 1/15)", "equivalent_wavevectors": 16, "frequency_cm-1": 86, "speed_km_per_s": 5.2, "lifetime_ps": 68, "percent_of_heat": 0.7}, {"branch": 5, "at": "q = (1/3, 2/9, 2/15)", "equivalent_wavevectors": 16, "frequency_cm-1": 134, "speed_km_per_s": 3.7, "lifetime_ps": 130, "percent_of_heat": 0.6}, {"branch": 3, "at": "q = (1/9, 0, 1/5)", "equivalent_wavevectors": 8, "frequency_cm-1": 114, "speed_km_per_s": 4.6, "lifetime_ps": 160, "percent_of_heat": 0.6}, {"branch": 3, "at": "q = (1/9, 1/9, 1/5)", "equivalent_wavevectors": 8, "frequency_cm-1": 118, "speed_km_per_s": 4.5, "lifetime_ps": 170, "percent_of_heat": 0.6}], "heat_capacity_weighted_anharmonic_linewidth_percent_of_frequency": 0.095, "cubic_forces_at_classical_thermal_displacements_percent_of_harmonic": 9, "four_phonon_percent_of_heat_carrying_phonons_scattering": 15, "tunnelling_percent_of_conductivity": 0}, "structure": {"cell": {"a": 6.183, "c": 3.289}, "sites": [["Ta", "2a", 0, 0, 0], ["Ta", "4h", 0.177, 0.677, 0.5], ["B", "4g", 0.3915, 0.8915, 0]], "relaxed_in": "r²SCAN", "starting_structure": "a calculated one from the Materials Project"}, "ground_state": {"method": "r²SCAN", "program": "dft", "energy_above_hull_meV_per_atom": 0, "magnetic_order": "none"}, "notes_on_the_results": {"notes": ["Its phonons live so long that scattering by electrons, which is left out, may well dominate. So the conductivity may be several times too high, and fall too fast with temperature.", "The conductivity would be 42% higher without four-phonon scattering, and 22% lower in the relaxation-time approximation. The rise without four-phonon scattering is more than those collisions' share suggests, partly since it rests on modes with little other scattering, which are sampled coarsely.", "A separate calculation of its harmonic spectrum, by frozen waves, found no imaginary mode at its own wavevectors."]}, "run_times": {"this_property": ["Drawing of randomly displaced supercells: 1 s on 4 vCPUs (AMD EPYC).", "r²SCAN single point, 86 runs: from 7 s (30 atoms, 48 k-points) to 68 s (50 atoms, 36 k-points) on 16 vCPUs, summing to 34 min.", "phono3py and FourPhonon, phonon Boltzmann transport with three-phonon scattering and randomly sampled four-phonon processes, after a fit of force constants to given forces (10 atoms, 1,215 three-phonon q-points): 4.6 min on 16 vCPUs (AMD EPYC).", "Together these used 10 vCPU-hours."]}}